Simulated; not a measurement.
{"formula": "CsLiSO4", "space_group": "Pnma", "property": "relaxed structure and ground state", "method": {"name": "revPBE", "program": "dft", "in_general": "The crystal is relaxed with density functional theory in a plane-wave PAW code, using revPBE, a GGA functional, with spin. DFT starts from a learned potential's guess (PET-MAD or PET-OMat) where that lies near the starting structure, and from the starting structure too where the guess goes far. A few collinear magnetic orders are tried wherever a moment survives, and the relaxation keeps the starting symmetry unless such an order lowers it. All this is at 0 K, for perfectly ordered crystals, without zero-point energy, spin–orbit coupling, a Hubbard U or long-range dispersion forces."}, "values": {"volume_Å3_per_atom": 18.29, "density_g_per_cm3": 3.06, "formation_energy_eV_per_atom": -1.763, "band_gap_eV": 5.12, "least_direct_gap_eV": 5.12, "magnetic_order": "none"}, "structure": {"cell": {"a": 9.256, "b": 5.617, "c": 9.849}, "sites": [["Cs", "4c", 0.0089, 0.25, 0.2026], ["Li", "4c", 0.3346, 0.25, 0.9101], ["S", "4c", 0.2077, 0.25, 0.5784], ["O", "4c", 0.048, 0.25, 0.6002], ["O", "4c", 0.2843, 0.25, 0.7124], ["O", "8d", 0.2477, 0.5323, -0.0005]], "relaxed_in": "revPBE", "starting_structure": "a measured one from the Crystallography Open Database", "before_relaxation": {"space_group": "Pnma", "cell": {"a": 8.82, "b": 5.456, "c": 9.456}, "sites": [["Cs", "4c", 0.0015, 0.25, 0.2157], ["Li", "4c", 0.331, 0.25, 0.916], ["S", "4c", 0.204, 0.25, 0.5831], ["O", "4c", 0.0412, 0.25, 0.594], ["O", "4c", 0.2632, 0.25, 0.726], ["O", "8d", 0.2391, 0.5325, 0.0101]]}}, "measured": ["Measured at an unlisted temperature: a = 8.820 Å, b = 5.456 Å and c = 9.456 Å (Doklady Akademii Nauk SSSR 247, 1384, 1979; COD 1530212). The relaxed volume is 12.5% larger. In the measured cell, the relaxed fractional coordinates put every atom within 0.23 Å of its measured place."], "notes_on_the_results": {"notes": ["Relaxed CsLiSO₄: space group Pnma, 28 atoms in the primitive cell, 18.29 Å³ per atom, 3.06 g/cm³", "Neighbours: Cs has 13 O (8 at 3.33 to 3.46 and 5 at 3.89 to 3.99 Å) and 2 Li at 3.76 Å [2 more O at 4.12 Å]. Li has 4 O (3 at 1.98 and 1 at 2.00 Å) [LiO₄ tetrahedron, angles 100 to 115°]. S has 4 O (1 at 1.49, 1 at 1.50 and 2 at 1.51 Å). O1 has 1 S at 1.49 Å, 1 Li at 1.98 Å and 2 Cs at 3.46 Å. O2 has 1 S at 1.50 Å, 1 Li at 2.00 Å and 2 Cs at 3.40 Å. O3 has 1 S at 1.51 Å, 1 Li at 1.98 Å and 3 Cs (1 at 3.33, 1 at 3.38 and 1 at 3.89 Å). The shortest Cs–S distance is 3.93 Å.", "DFT ends in this structure both from the starting structure and from a learned potential's guess.", "Formation energy: −1.763 eV per atom, from bcc Cs (space group Im-3m), bcc Li (space group Im-3m), orthorhombic S₈ (space group Fddd) and O₂ molecules.", "Magnetism: no moments survive from a start with parallel spins.", "Band gap (revPBE): 5.12 eV, direct, at Γ."]}, "run_times": {"this_calculation": ["The learned potential PET-MAD, first guess at the structure, which DFT may not use (28 atoms): 19 s on 4 vCPUs (Intel Xeon).", "revPBE single point, 3 runs (28 atoms): from 13 s (90 k-points) to 43 s (24 k-points, spin-polarised) on 4 vCPUs, summing to 77 s.", "revPBE relaxation, 2 runs (28 atoms): 2.3 min (16 k-points, 10 steps) and 3.7 min (24 k-points, 16 steps) on 4 vCPUs (Intel Xeon).", "revPBE relaxation (28 atoms, 24 k-points, 2 steps): 10 s on 16 vCPUs (Intel Xeon).", "revPBE single point with band energies (28 atoms, 24 k-points, bands at 58 k-points): 16 s on 16 vCPUs (Intel Xeon).", "revPBE single point with band energies (28 atoms, 24 k-points, bands at 4 k-points): 9 s on 4 vCPUs (AMD EPYC).", "Together these used 38 vCPU-minutes."]}}